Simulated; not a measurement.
{"formula": "Ca3ZrTa3N8", "space_group": "R-3m", "property": "plasma frequency and Fermi velocity", "method": {"name": "r²SCAN", "program": "The DFT code and BoltzTraP2 26.3.1", "known_error": "In our tests on 28 metals, its plasma frequencies missed the measured ones by 13% in the median and were mostly too high, most of all in the magnets Fe and FeSn, at 1.7 and 2.6 times the measured."}, "notes": ["BoltzTraP2 interpolated the bands from 146 irreducible k-points. The sums over the Fermi surface are at 300 K, without spin–orbit coupling. The plasma frequency is Drude's, unscreened. All electrons are taken to have one mean free path λ, which isn't calculated. Correlations that make electrons heavier are left out."], "structure": {"cell": {"a": 6.319, "c": 16.807}, "sites": [["Ca", "9d", 0.5, 0, 0.5], ["Zr", "3a", 0, 0, 0], ["Ta", "9e", 0.5, 0, 0], ["N", "6c", 0, 0, 0.2623], ["N", "18h", 0.1621, 0.8379, 0.6001]], "relaxed_in": "r²SCAN", "starting_structure": "a calculated one from the Alexandria database"}, "values": {"plasma_frequency_eV": 3.12, "rms_fermi_velocity_1e5_m_per_s": 5.67, "resistivity_times_mean_free_path_1e-16_ohm_m2": 28.7, "lowest_plasma_frequency_eV": 2.88, "highest_plasma_frequency_eV": 3.24, "resistivity_times_mean_free_path_along_best_axis_1e-16_ohm_m2": 27.2, "resistivity_times_mean_free_path_along_worst_axis_1e-16_ohm_m2": 32.4}, "ground_state": {"method": "r²SCAN", "program": "dft", "energy_above_hull_meV_per_atom": 64, "magnetic_order": "none"}, "notes_on_the_results": {"notes": ["The plasma frequency is 3.24 eV in the ab plane and 2.88 along c, with a root mean square of 3.12. On their own k-mesh, these sums have 0.15 states per eV and atom at the Fermi level.", "The resistivity times λ is 27.2 × 10⁻¹⁶ Ω m² in the ab plane and 32.4 along c, with a harmonic mean of 28.7."]}, "run_times": {"this_property": ["r²SCAN single point with band energies, 3 runs (15 atoms, 320 k-points): from 9 s (bands at 49 k-points) to 14 s (bands at 320 k-points) on 16 vCPUs (AMD EPYC), summing to 36 s.", "BoltzTraP2, band interpolation and Boltzmann transport, 2 runs (15 atoms, 3 bands): 3 s (49 irreducible k-points) and 3 s (146 irreducible k-points) on 4 vCPUs (AMD EPYC).", "Together these used 10 vCPU-minutes."]}}